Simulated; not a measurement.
{"formula": "C3H4LiN7O", "space_group": "P-1", "property": "quasiparticle band gap", "method": {"name": "G₀W₀ from r²SCAN, without phonons or spin–orbit coupling", "program": "dft", "known_error": "In our tests on 25 oxides such as SnO₂, CaO and LaAlO₃, G₀W₀ from r²SCAN missed 12 measured band gaps by 0.4 eV on average, either way, and lay 0.3 above 13 edges of absorption."}, "notes": ["Excitons absorb light below this gap: by some tens of meV in a covalent semiconductor, by up to several tenths of an eV in an oxide, and by 1 to 4 eV where molecular ions or separate groups, such as NO₂⁻ or VO₄³⁻, hold them.", "The DFT code gives the quasiparticle levels, and our own scripts extrapolate them in plane waves and k-points and interpolate them onto a denser mesh of k-points.", "Coordinates of k are in the reciprocal axes of the conventional cell."], "structure": {"cell": {"a": 3.385, "b": 9.813, "c": 10.438, "alpha": 115.7, "beta": 89.79, "gamma": 99.26}, "sites": [["Li", "2i", 0.0112, 0.3208, 0.0007], ["C", "2i", 0.0815, 0.7614, 0.3146], ["C", "2i", 0.2056, 0.5496, 0.3126], ["C", "2i", 0.2854, 0.7755, 0.5478], ["O", "2i", 0.4545, 0.2152, 0.0009], ["N", "2i", 0.0266, 0.6554, 0.1828], ["N", "2i", 0.1058, 0.5213, 0.1815], ["N", "2i", 0.1945, 0.6998, 0.4006], ["N", "2i", 0.2611, 0.9222, 0.6256], ["N", "2i", 0.37, 0.9456, 0.7574], ["N", "2i", 0.4025, 0.707, 0.6227], ["N", "2i", 0.4531, 0.8191, 0.7557], ["H", "2i", 0.0414, 0.8796, 0.3529], ["H", "2i", 0.29, 0.4699, 0.3493], ["H", "2i", 0.4156, 0.114, 0.9153], ["H", "2i", 0.4645, 0.1954, 0.0865]], "relaxed_in": "r²SCAN+rVV10", "starting_structure": "a measured one from the Crystallography Open Database"}, "values": {"band_gap_eV": 6.67, "gap_type": "indirect", "valence_top_at": "zone-boundary point k = (0, 0.5, 0)", "conduction_bottom_at": "zone-boundary point k = (0.5, −0.5, 0.5)", "least_direct_gap_eV": 7.47, "least_direct_gap_at": "near k = (0.16, −0.3, 0.54)", "numerical_error_eV": 0.07, "quasiparticle_weight_at_valence_top": 0.81, "quasiparticle_weight_at_conduction_bottom": 0.82, "gap_between_the_same_states_in_r²SCAN_eV": 4.07, "gap_between_the_same_states_with_bare_exchange_eV": 11.5}, "ground_state": {"method": "r²SCAN+rVV10", "program": "dft", "energy_above_hull_meV_per_atom": 234, "band_gap_eV": 4.05, "magnetic_order": "none"}, "notes_on_the_results": {"notes": ["G₀W₀ starts from r²SCAN without rVV10, whose gap on this structure is 4.07 eV.", "On 24 k-points, with the screening and the empty bands cut off at 100 eV, G₀W₀'s gap is an unconverged 6.49 eV. Extrapolating the mesh, from 8 and 24 points, changes that by 0.00 eV. Extrapolating the basis, by runs with harder PAW files and cutoffs of up to 260 eV on a coarser mesh, and by a remainder that is fitted to higher cutoffs in small cells, changes it by +0.18 eV. The numerical error is about ±0.07 eV, mostly from the basis."]}, "run_times": {"this_property": ["G₀W₀@r²SCAN quasiparticle energies with their ground state, 4 runs (32 atoms): from 15 s (3 k-points, 758 bands, 100 eV screening cutoff) to 55 s (3 k-points, 1,540 bands, 165 eV screening cutoff) on 4 vCPUs (Intel Xeon), summing to 2.2 min.", "G₀W₀@r²SCAN quasiparticle energies with their ground state, 2 runs (32 atoms): 41 s (24 k-points, 758 bands, 100 eV screening cutoff) and 50 s (3 k-points, 2,988 bands, 260 eV screening cutoff) on 16 vCPUs (Intel Xeon).", "r²SCAN+rVV10 single point with band energies (32 atoms, 40 k-points, bands at 10 k-points): 5 s on 16 vCPUs (AMD EPYC).", "Together these used 35 vCPU-minutes."]}}